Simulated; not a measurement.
{"formula": "LiYb2IrO6", "space_group": "P2_1/c", "property": "altermagnetism and spin splitting", "method": {"name": "r²SCAN", "program": "dft", "known_error": "Its classing of a given order agreed with a second analysis for all 137 antiferromagnets in our tests, so it is as sure as the calculated order and structure."}, "notes": ["These values belong to the calculated collinear order, which may well not be the real one, and another order would have others.", "The values leave out spin–orbit coupling.", "The remaining notes are on the crystal's structure and ground state.", "r²SCAN binds trivalent Yb too weakly, by about 0.6 eV for each Yb atom beyond its usual error, and divalent YbCl₂ by 0.4, in our tests against measurement. It also puts Yb's filled 4f levels too high, which narrows the gap of a compound of divalent Yb or closes it.", "Beside the open 4f shell of trivalent Ce, Eu or Yb, the gap in r²SCAN usually opens at the 4f levels, and was 4 to 8 times too narrow in our tests on five oxides.", "The magnetic orders were compared without spin–orbit coupling, which is strong on Ir, and can change which is lowest.", "r²SCAN can choose the wrong magnetic order, or give one to a crystal that really has none."], "caution": "The crystal's structure or ground state is in some doubt; see the notes after the results.", "structure": {"cell": {"a": 5.237, "b": 5.604, "c": 9.04, "beta": 123.7}, "sites": [["Li", "2a", 0, 0, 0], ["Yb", "4e", 0.2207, 0.0822, 0.7461], ["Ir", "2d", 0.5, 0, 0.5], ["O", "4e", 0.136, 0.1842, 0.4432], ["O", "4e", 0.2617, 0.7078, 0.4335], ["O", "4e", 0.3776, 0.0434, 0.2535]], "relaxed_in": "r²SCAN", "starting_structure": "a guess, made by putting other elements into another crystal's structure, and relaxing or resizing it with learned potentials"}, "values": {"is_altermagnet": false, "largest_spin_moment_within_a_sphere_μB": 0.89, "best_other_order_less_best_altermagnet_meV_per_magnetic_atom": -12}, "ground_state": {"method": "r²SCAN", "program": "dft", "energy_above_hull_meV_per_atom": 23, "magnetic_order": "antiferromagnetic", "kind_of_order_is_decided_in_this_method": false}, "notes_on_the_results": {"notes": ["In the calculated order, Ir spins are parallel out to 5.24 Å, and opposed in half of the Ir–Ir pairs at 5.32 Å and in half at 5.43 Å. In the calculated order, Yb spins are opposed in half of the Yb–Yb pairs at 3.66 Å and in none at 3.82 Å. The real crystal's pattern can be another.", "It isn't an altermagnet, since a translation takes one spin's atoms to the other's, which makes the two spins' bands the same at every k-point. Of the orders that were searched, the best altermagnet lies 12 meV per Yb or Ir atom higher. That compares the best order of each sort on the structure and k-points of the search's rougher runs, and so leaves out what each gains by relaxing.", "The remaining notes are on the crystal's structure and ground state.", "The magnetic order is undecided, since the lowest states are too close to rank with confidence.", "The ground state's band edges weren't searched for again with spin–orbit coupling, so its gap with that may be too wide."]}}